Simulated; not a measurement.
{"formula": "Sc6FeSb2", "space_group": "P-62m", "property": "surface energy and work function", "of": {"face": "(1 0 -1 0)", "termination": "Sc, with Sb at 0.39 Å beneath it as cut"}, "method": {"name": "r²SCAN on a slab", "program": "dft", "known_error": "In our r²SCAN tests on four faces of Fe and Ni, work functions were 0.25 to 1.0 eV too low, and Fe's mean surface energy matched measurement; other magnets' are untested."}, "notes": ["Those differ slightly, which adds to the error of any difference between the runs, and can by itself fail a check.", "The slab was started in the crystal's magnetic order, and no other was tried at the face.", "The surface stress is rough: in our test on one face of a metal, it went from 0.8 to 1.9 N/m with the mesh and the thickness.", "The moments are sizes, for each element's outermost atoms, however deep those lie. Each is within a sphere whose radius is about 0.4 of its atom's shortest bond, so a change in that bond at the face changes the value by that alone.", "The cut breaks 19.9 Sc–Sb (2.99 to 3.07 Å) and 13.3 Sc–Sc (3.46 Å) bonds per nm², for the two new faces together.", "The slab is bare and stoichiometric. A learned potential (PET-OMat) chose its cut and starting positions, from which r²SCAN relaxed it. A reconstruction may have been missed, and no other thickness was tried.", "The values leave out spin–orbit coupling.", "The remaining notes are on the crystal's structure and ground state.", "r²SCAN puts the magnetic metals Cr, Fe and Co too low in energy beside many of their compounds, so one that has been made can seem unstable, most of all where that element is among its competing phases.", "r²SCAN can give a metal moments that are too large, or that the real one lacks, and can choose the wrong order."], "structure": {"cell": {"a": 7.645, "c": 3.948}, "sites": [["Sc", "3f", 0.3914, 0, 0], ["Sc", "3g", 0.7636, 0, 0.5], ["Fe", "1a", 0, 0, 0], ["Sb", "2d", "1/3", "2/3", 0.5]], "relaxed_in": "r²SCAN", "starting_structure": "a measured one from the Crystallography Open Database", "slab": {"atoms": 18, "thickness_A": 13.2, "surface_cell": {"a": 3.95, "b": 7.64, "gamma": 90.0}}}, "values": {"surface_energy_J_per_m2": 1.06, "work_function_eV": 3.28, "tensile_surface_stress_averaged_over_directions_N_per_m": -0.1, "outer_atoms_move_out_from_slab_middle_A": {"Sc": -0.23}, "moment_within_spheres_of_topmost_atoms_μB": {"Fe": 2.33}, "their_moment_within_spheres_in_the_crystal_μB": {"Fe": 2.38}}, "ground_state": {"method": "r²SCAN", "program": "dft", "energy_above_hull_meV_per_atom": 19, "magnetic_order": "ferromagnetic"}, "run_times": {"this_property": ["The learned potential PET-OMat, first guess at the structure, which DFT may not use (9 atoms): 11 s on 4 vCPUs (AMD EPYC).", "The learned potential PET-OMat, screening and relaxations of candidate slabs, 3 runs (at most 96 atoms): from 24 s (1 face) to 4.6 min (10 faces) on 16 vCPUs, summing to 5.7 min.", "r²SCAN relaxation in a fixed cell, 3 runs (spin-polarised, cell with vacuum): from 95 s (27 atoms, 25 k-points, 6 steps) to 2.9 min (18 atoms, 50 k-points, 5 steps) on 16 vCPUs (AMD EPYC), summing to 6.9 min.", "r²SCAN single point, 5 runs (spin-polarised): from 29 s (9 atoms, 1,088 k-points) to 2.9 min (18 atoms, 112 k-points, cell with vacuum) on 16 vCPUs (AMD EPYC), summing to 9.7 min.", "r²SCAN single point (27 atoms, 64 k-points, spin-polarised, cell with vacuum): 4.0 min on 16 vCPUs (AMD EPYC).", "Together these used 7.0 vCPU-hours.", "These runs were for 3 cuts of its faces together."]}}